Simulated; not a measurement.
{"formula": "Pt2NiIn", "space_group": "I4/mmm", "property": "plasma frequency and Fermi velocity", "method": {"name": "r²SCAN", "program": "The DFT code and BoltzTraP2 26.3.1", "known_error": "In our tests on 28 metals, its plasma frequencies missed the measured ones by 13% in the median and were mostly too high, most of all in the magnets Fe and FeSn, at 1.7 and 2.6 times the measured."}, "notes": ["BoltzTraP2 interpolated the bands from 914 irreducible k-points. The sums over the Fermi surface are at 300 K, without spin–orbit coupling. The plasma frequency is Drude's, unscreened. All electrons are taken to have one mean free path λ, which isn't calculated. Correlations that make electrons heavier are left out.", "These are the figures of the magnetic order that is given, and can change much with that order.", "The remaining notes are on the crystal's structure and ground state.", "r²SCAN can give a metal moments that are too large, or that the real one lacks, and can choose the wrong order."], "caution": "The crystal's structure or ground state is in some doubt; see the notes after the results.", "values": {"plasma_frequency_eV": 5.69, "rms_fermi_velocity_1e5_m_per_s": 6.0, "resistivity_times_mean_free_path_1e-16_ohm_m2": 11.0, "lowest_plasma_frequency_eV": 5.26, "highest_plasma_frequency_eV": 6.46, "resistivity_times_mean_free_path_along_best_axis_1e-16_ohm_m2": 9.7, "resistivity_times_mean_free_path_along_worst_axis_1e-16_ohm_m2": 11.8, "spin_polarisation_of_current_percent": 50}, "structure": {"cell": {"a": 4.018, "c": 7.56}, "sites": [["Pt", "4d", 0, 0.5, 0.25], ["Ni", "2a", 0, 0, 0], ["In", "2b", 0, 0, 0.5]], "relaxed_in": "r²SCAN", "starting_structure": "a calculated one from the Alexandria database"}, "ground_state": {"method": "r²SCAN", "program": "dft", "energy_above_hull_meV_per_atom": 45, "magnetic_order": "ferromagnetic", "kind_of_order_is_decided_in_this_method": false}, "notes_on_the_results": {"notes": ["The plasma frequency is 5.26 eV in the ab plane and 6.46 along c, with a root mean square of 5.69.", "The resistivity times λ is 11.8 × 10⁻¹⁶ Ω m² in the ab plane and 9.70 along c, with a harmonic mean of 11.0.", "The mean plasma frequency is 4.93 eV for the majority spin and 2.84 eV for the minority spin, which add in squares. In these sums the two spins have 0.14 and 0.38 states per eV and atom, with root-mean-square velocities of 10.0 and 3.51 × 10⁵ m/s. With one relaxation time, the current's spin polarisation is 50%, in favour of the majority spin.", "The remaining notes are on the crystal's structure and ground state.", "The magnetic order is undecided, since the lowest states are too close to rank with confidence.", "A distortion to a lower symmetry strains the crystal by up to 0.2% and shifts atoms by up to 0.02 Å, which is averaged out in the structure that is given."]}, "run_times": {"this_property": ["r²SCAN single point with band energies, 3 runs (4 atoms, 3,456 k-points, spin-polarised): from 34 s (bands at 320 k-points) to 51 s (bands at 914 k-points) on 16 vCPUs (Intel Xeon), summing to 2.2 min.", "BoltzTraP2, band interpolation and Boltzmann transport, 2 runs (4 atoms, 9 bands): 21 s (320 irreducible k-points) and 23 s (914 irreducible k-points) on 4 vCPUs (AMD EPYC).", "Together these used 38 vCPU-minutes."]}}